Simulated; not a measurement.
{"formula": "InGeSe3", "space_group": "P-31m", "property": "band gap", "method": {"name": "HSE06, without phonons or spin–orbit coupling, but for the values that name the coupling", "program": "dft", "known_error": "In our tests on 150 semiconductors to which it gave 1 to 4 eV, HSE06 missed the measured gap by 0.3 eV on average, and was up to about 1 eV too narrow in ionic ones."}, "notes": ["HSE06's band edges were sought on its k-mesh, at points where the ground state's bands lie at or near their edges, and where its own levels pointed to a narrower gap. So a place that symmetry doesn't fix is usually taken from those bands, and is only rough.", "Coordinates of k are in the reciprocal axes of the conventional cell."], "structure": {"cell": {"a": 6.6, "c": 6.791}, "sites": [["In", "2c", "1/3", "2/3", 0], ["Ge", "2e", 0, 0, 0.174], ["Se", "6k", 0.3459, 0, 0.2621]], "relaxed_in": "r²SCAN+rVV10", "starting_structure": "a calculated one, made by putting other elements into a structure from the Materials Project or the Crystallography Open Database and relaxing it with the learned potential PET-OMat"}, "values": {"band_gap_eV": 1.4, "gap_type": "indirect", "valence_top_at": "near k = (0.39, 0.21, 0.12)", "conduction_bottom_at": "Γ", "least_direct_gap_eV": 1.84, "least_direct_gap_at": "Γ", "band_gap_with_spin_orbit_eV": 1.39}, "ground_state": {"method": "r²SCAN+rVV10", "program": "dft", "energy_above_hull_meV_per_atom": 0, "band_gap_eV": 1.03, "magnetic_order": "none"}, "notes_on_the_results": {"notes": ["The gap with spin–orbit coupling is HSE06's, less the 0.01 eV that the coupling takes from the gap in r²SCAN on this structure."]}, "run_times": {"this_property": ["HSE06 single point with band energies (10 atoms, 4×4×4 k-mesh, bands at 1 k-point): 64 s on 16 vCPUs (Intel Xeon).", "r²SCAN single point, 2 runs (10 atoms): 5 s (4×4×4 k-mesh) and 10 s (192 k-points) on 4 vCPUs (AMD EPYC).", "r²SCAN single point with band energies, 4 runs (10 atoms, 4×4×4 k-mesh): from 9 s (bands at 26 k-points) to 16 s (bands at 55 k-points) on 4 vCPUs (AMD EPYC), summing to 47 s.", "r²SCAN+SOC single point with band energies (10 atoms, 4×4×4 k-mesh, with a search for the band edges): 2.3 min on 16 vCPUs (AMD EPYC).", "Together these used 58 vCPU-minutes.", "Of these, the runs added for a study of the band edges with spin–orbit coupling used 41 vCPU-minutes."]}}